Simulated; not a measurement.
{"formula": "ScIrCuIn", "space_group": "F-43m", "property": "Mössbauer parameters", "of": {"nucleus": "193Ir"}, "method": {"name": "r²SCAN", "program": "dft", "known_error": "In our tests its isomer shifts missed 7 measured ones by 0.12 mm/s on average, of a range of 2.5, but none was in an alloy."}, "notes": ["The parameters are for atoms at rest. They are calculated with harder PAW data than usual. Velocities are for the γ ray of 73 keV.", "The isomer shift is against Ir metal, from the density at the nucleus by a straight line that is fitted to the measured shifts of 7 sites. So few sites make the known error itself unsure, and five of them are complex ions, which we calculated in salts of our own choice.", "The values leave out spin–orbit coupling."], "values": {"sites": {"Ir": {"isomer_shift_mm_per_s": 0.67, "quadrupole_splitting_mm_per_s": 0}}}, "structure": {"cell": {"a": 6.423}, "sites": [["Sc", "4a", 0, 0, 0], ["Ir", "4c", 0.25, 0.25, 0.25], ["Cu", "4d", 0.75, 0.75, 0.75], ["In", "4b", 0.5, 0.5, 0.5]], "relaxed_in": "r²SCAN", "starting_structure": "a calculated one from the Open Quantum Materials Database"}, "ground_state": {"method": "r²SCAN", "program": "dft", "energy_above_hull_meV_per_atom": 88, "magnetic_order": "none"}, "notes_on_the_results": {"notes": ["By Löwdin's projections, Ir's d orbitals hold 8.25 electrons. These counts move charge from anions to cations, so they compare only between sites with like neighbours, and to about 0.03 electron."]}, "run_times": {"this_property": ["r²SCAN single point with electric field gradients, 2 runs (4 atoms, 800 eV cutoff): 67 s (18×18×18 k-mesh) and 2.5 min (25×25×25 k-mesh) on 4 vCPUs (Intel Xeon).", "r²SCAN single point (4 atoms, 15×15×15 k-mesh): 18 s on 4 vCPUs (Intel Xeon).", "Together these used 16 vCPU-minutes."]}}